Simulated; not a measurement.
{"formula": "Sr5Si4", "space_group": "C2/m", "property": "plasma frequency and Fermi velocity", "method": {"name": "r²SCAN", "program": "The DFT code and BoltzTraP2 26.3.1", "known_error": "In our tests on 28 metals, its plasma frequencies missed the measured ones by 13% in the median and were mostly too high, most of all in the magnets Fe and FeSn, at 1.7 and 2.6 times the measured."}, "notes": ["BoltzTraP2 interpolated the bands from 614 irreducible k-points. The sums over the Fermi surface are at 300 K, without spin–orbit coupling. The plasma frequency is Drude's, unscreened. All electrons are taken to have one mean free path λ, which isn't calculated. Correlations that make electrons heavier are left out."], "structure": {"cell": {"a": 11.3, "b": 4.848, "c": 10.438, "beta": 111.82}, "sites": [["Sr", "2a", 0, 0, 0], ["Sr", "4i", 0.1045, 0, 0.399], ["Sr", "4i", 0.2411, 0, 0.8213], ["Si", "4i", 0.4017, 0, 0.3921], ["Si", "4i", 0.4531, 0, 0.1816]], "relaxed_in": "r²SCAN", "starting_structure": "a calculated one from the Alexandria database"}, "values": {"plasma_frequency_eV": 1.57, "rms_fermi_velocity_1e5_m_per_s": 2.95, "resistivity_times_mean_free_path_1e-16_ohm_m2": 63.6, "lowest_plasma_frequency_eV": 1.18, "highest_plasma_frequency_eV": 1.87, "resistivity_times_mean_free_path_along_best_axis_1e-16_ohm_m2": 47.3, "resistivity_times_mean_free_path_along_worst_axis_1e-16_ohm_m2": 108}, "ground_state": {"method": "r²SCAN", "program": "dft", "energy_above_hull_meV_per_atom": 33, "magnetic_order": "none"}, "notes_on_the_results": {"notes": ["The plasma frequency is 1.87 eV along b, 1.57 at 11° from the normal to the bc plane and 1.18 at 11° from c, with a root mean square of 1.57. On their own k-mesh, these sums have 0.32 states per eV and atom at the Fermi level.", "The resistivity times λ is 47.3 × 10⁻¹⁶ Ω m² along b, 59.7 at 11° from the normal to the bc plane and 108 at 11° from c, with a harmonic mean of 63.6."]}, "run_times": {"this_property": ["r²SCAN single point with band energies, 5 runs (9 atoms, 192 k-points): from 7 s (bands at 82 k-points) to 17 s (bands at 614 k-points) on 16 vCPUs (AMD EPYC), summing to 57 s.", "BoltzTraP2, band interpolation and Boltzmann transport, 3 runs (9 atoms): from 3 s (3 bands, 82 irreducible k-points) to 4 s (4 bands, 614 irreducible k-points) on 4 vCPUs (AMD EPYC), summing to 10 s.", "Together these used 16 vCPU-minutes."]}}